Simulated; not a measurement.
{"material": "amorphous SiO₂/largely crystalline HfO₂ with an oxide layer of 50% Be and 50% Tm", "family": "dipole layers between amorphous silica and largely crystalline hafnia", "design": {"dopant": "Be", "codopant": "Tm", "share": 50}, "added_cations_1e14_per_cm2": {"Be": 3.63, "Tm": 3.63}, "method": "Learned potentials made this structure. NEP89 quenched the two films, and PET-MAD relaxed them, and then, with every mass set to 25 u, melted the middle of the stack at 5000 K, held it at 3200 K for 4.5 ps, cooled it to 1400 K in 9 ps and then to 100 K, and relaxed it. r²SCAN in our DFT code at 500 eV (PAW, Γ point, dipole correction) then relaxed it for up to 12 steps, towards 0.12 eV/Å. Atoms tagged 0 stayed where the potentials put them, and those tagged 2 moved as one body. The undoped stacks' and crystalline oxides' values were calculated beforehand in our DFT code, with the same PAW files. A threshold shift is the vacuum step of a blank, which is the same stack with a layer of HfO₂, less this stack's. The learned potential is poor for open 4f shells, so it melted Lu in place of Tm, and only the DFT relaxation tells the two apart. There Tm is trivalent, with its 4f electrons held in the core, so their levels are left out of the gap.", "check_against_measurements": "This method missed its check: for six elements, differences between mean shifts were 0.32 V off, where 0.25 was allowed and predicting no change gives 0.44. That supports a large change's direction, and not its size. The other quantities are unchecked. No measured shift was compared for Be. No measured shift was compared for Tm.", "limits": "There is no silicon channel, gate metal or fixed charge, and the layer was put at the interface by hand. The potentials have no explicit long-range electrostatics. PET-MAD's energies favour large dipoles more than r²SCAN's do, so it probably exaggerates differences between layers. The slab's free faces can set its gap. The melt's height is fixed by an assumed volume for each oxide, which the added thickness mostly repeats.", "note": "This is one small glass. Its step scatters from glass to glass by 0.6 to 1.2 V, depending on the layer, so only the mean of many is a prediction. A state's shares are as our DFT code divides it among the atoms, and another division would give other shares.", "caution": "Some of these results are doubtful; see the notes after them.", "zero_of_the_shifts": "The blank only adds HfO₂ to HfO₂, which should shift nothing, yet its vacuum step lies 0.26 ± 0.05 V from that of the stack with no layer, for an unknown cause. So the zero of these shifts is unsure by about that much, and those from the blank were mostly more negative than the measured ones. This layer's mean shift is negative from the blank and positive from the stack with no layer, so the calculation doesn't show which way it moves a threshold.", "threshold_shift_of_all_cells_V": {"mean": -0.06, "standard_error": 0.083, "cells": 127, "mean_from_the_stack_with_no_layer": 0.203}, "r2SCAN": {"vacuum_step_hafnia_less_silica_eV": -3.189, "slab_gap_eV": 3.158, "highest_filled_state_shares": {"O": 0.95, "Si": 0.03, "Hf": 0.0, "Tm": 0.0, "Be": 0.02}, "lowest_empty_state_shares": {"O": 0.4, "Si": 0.0, "Hf": 0.6, "Tm": 0.0, "Be": 0.0}, "threshold_shift_V": 1.331, "largest_force_left_eV_per_angstrom": 0.073, "dopants": {"Be": {"effective_coordination_number": 3.13, "oxygen_bond_angstrom": 1.552, "share_of_its_oxygens_on_Si": 0.75, "share_of_its_oxygens_on_Hf": 0.33}, "Tm": {"effective_coordination_number": 5.97, "oxygen_bond_angstrom": 2.256, "share_of_its_oxygens_on_Si": 0.35, "share_of_its_oxygens_on_Hf": 0.65}}, "Si_O_Si_bridges": 42, "oxygens_on_one_Si": 12, "O_O_bonds": 0}, "structure_from_the_learned_potentials": {"cell_angstrom": [10.5, 10.5, 28.0], "elements": "O O Si O Si O O O O O Si Si O O O O O O O Si O O Si O O O O O Si O O O O Si O Si O Si O O Si O O O Si O O O Si O Si Si Si Si Si O O O O O O O O O Si Si Si Si O Si O Si Hf O O O Hf Hf O O O O O O Hf Hf O O O O O O O O O O O O O O O Hf Hf O O Hf Hf O O Hf Hf O O O Hf O O Hf Hf Hf O Hf O O O O O Hf O O Hf Hf O Hf O O O O Hf Hf O O Hf Hf O Tm O O O Tm O O O Tm Be O Be O Be O Tm Be", "tags": "000100110111100000111011001101010000010101100100101111111100111110000000112212212121222121111221222222112111122221221122112121122211211112121112111111111111111111", "positions_angstrom": [[3.497, 2.172, 6.13], [4.709, 10.22, 8.457], [0.591, 2.062, 8.492], [7.335, 2.504, 9.063], [2.102, 1.363, 6.14], [1.678, 7.81, 5.032], [0.551, 2.695, 10.025], [3.914, 3.717, 11.522], [9.574, 1.588, 8.148], [8.843, 0.614, 10.362], [7.286, 4.043, 9.5], [10.413, 4.225, 10.373], [6.377, 4.366, 10.785], [1.025, 2.388, 5.474], [9.637, 4.157, 6.223], [4.038, 8.484, 5.684], [7.383, 0.137, 8.099], [5.687, 0.768, 6.29], [4.096, 8.659, 10.786], [5.02, 4.92, 11.436], [0.324, 5.611, 9.562], [10.448, 8.305, 8.765], [4.657, 1.026, 9.463], [8.812, 4.255, 10.002], [1.365, 6.654, 7.412], [8.922, 6.267, 7.843], [8.949, 7.074, 10.548], [2.258, 7.578, 9.66], [2.509, 8.99, 5.79], [0.026, 6.888, 12.875], [2.26, 10.498, 5.265], [3.329, 1.329, 10.266], [4.19, 7.248, 8.06], [8.236, 1.189, 8.967], [9.948, 6.637, 5.497], [6.011, 10.142, 7.431], [7.526, 5.428, 5.803], [3.865, 7.414, 9.723], [5.747, 3.474, 6.204], [2.496, 1.007, 16.975], [4.978, 2.168, 6.744], [8.127, 7.228, 13.199], [0.348, 4.455, 11.883], [4.911, 2.234, 8.387], [9.001, 5.64, 6.351], [4.069, 5.123, 15.529], [5.216, 6.1, 6.165], [1.629, 1.094, 7.688], [1.444, 0.815, 12.948], [0.963, 3.523, 7.852], [3.575, 9.292, 12.205], [9.763, 6.796, 9.158], [3.116, 0.988, 15.425], [6.242, 10.385, 11.826], [9.275, 7.562, 12.07], [4.444, 6.117, 10.486], [5.24, 5.259, 13.034], [2.256, 2.178, 12.6], [6.573, 4.87, 8.257], [2.074, 9.091, 7.342], [7.582, 0.554, 12.579], [5.911, 0.779, 10.502], [10.342, 0.941, 12.653], [3.756, 2.376, 15.076], [9.062, 0.209, 11.916], [6.244, 4.941, 6.65], [4.938, 7.596, 6.692], [1.471, 7.997, 8.338], [6.199, 8.6, 6.964], [1.042, 6.544, 5.813], [1.518, 5.007, 5.53], [0.704, 3.779, 6.249], [9.699, 7.277, 19.177], [7.939, 5.708, 19.312], [6.2, 6.501, 21.153], [9.7, 3.978, 20.963], [6.145, 1.613, 18.866], [7.95, 5.386, 21.445], [7.946, 9.265, 22.899], [6.434, 8.18, 17.189], [6.2, 3.976, 20.961], [7.606, 2.892, 18.252], [2.699, 6.5, 21.154], [7.958, 0.536, 19.338], [4.449, 5.386, 21.445], [0.948, 0.138, 21.431], [7.953, 6.826, 22.965], [9.177, 8.71, 16.314], [9.699, 1.257, 21.145], [6.053, 8.218, 14.212], [7.983, 8.284, 19.079], [1.097, 8.101, 15.36], [2.354, 3.677, 17.951], [4.447, 9.266, 22.903], [4.45, 6.825, 22.968], [0.944, 1.258, 19.302], [6.197, 9.229, 20.949], [4.448, 4.012, 22.914], [9.7, 6.503, 21.143], [4.447, 1.57, 22.96], [9.7, 9.232, 20.947], [6.2, 7.975, 22.535], [2.54, 6.804, 15.03], [4.357, 0.568, 19.303], [2.699, 9.226, 20.949], [8.125, 4.736, 17.456], [9.549, 1.857, 18.792], [6.123, 5.496, 17.381], [4.154, 10.217, 15.389], [0.948, 5.386, 21.444], [9.7, 7.974, 22.53], [0.95, 4.012, 22.916], [0.949, 1.569, 22.962], [2.705, 9.057, 17.61], [2.699, 7.975, 22.536], [2.698, 1.253, 21.143], [9.642, 6.222, 17.459], [2.55, 7.634, 18.994], [9.699, 2.719, 22.543], [6.199, 2.719, 22.541], [2.641, 6.294, 17.432], [0.906, 5.022, 17.486], [7.948, 4.012, 22.917], [0.875, 5.491, 15.591], [2.698, 3.976, 20.96], [4.554, 8.169, 18.979], [4.714, 2.885, 18.241], [4.448, 0.137, 21.429], [0.944, 6.825, 22.965], [6.199, 1.253, 21.147], [4.661, 9.253, 17.16], [2.802, 1.846, 18.753], [7.949, 1.57, 22.964], [4.154, 4.726, 17.548], [0.632, 8.511, 18.686], [6.219, 0.269, 17.368], [9.576, 0.552, 17.35], [0.948, 9.265, 22.902], [7.952, 9.62, 17.562], [7.949, 0.14, 21.43], [4.276, 7.726, 15.805], [0.945, 5.987, 19.377], [6.199, 6.979, 18.881], [2.699, 2.719, 22.539], [7.986, 5.416, 15.565], [3.462, 3.902, 13.668], [3.477, 8.245, 13.468], [4.498, 5.676, 19.332], [9.961, 3.592, 17.758], [0.776, 9.686, 16.707], [9.503, 9.162, 12.054], [6.7, 8.862, 11.65], [4.783, 10.357, 12.627], [9.657, 6.928, 15.095], [6.903, 8.159, 12.971], [2.133, 10.054, 12.171], [4.605, 8.727, 14.505], [1.714, 0.582, 14.6], [3.064, 2.414, 11.272], [2.264, 5.638, 13.406], [5.991, 6.224, 14.953], [0.914, 5.632, 12.628]]}, "structure_after_r2SCAN": {"cell_angstrom": [10.5, 10.5, 28.0], "elements": "O O Si O Si O O O O O Si Si O O O O O O O Si O O Si O O O O O Si O O O O Si O Si O Si O O Si O O O Si O O O Si O Si Si Si Si Si O O O O O O O O O Si Si Si Si O Si O Si Hf O O O Hf Hf O O O O O O Hf Hf O O O O O O O O O O O O O O O Hf Hf O O Hf Hf O O Hf Hf O O O Hf O O Hf Hf Hf O Hf O O O O O Hf O O Hf Hf O Hf O O O O Hf Hf O O Hf Hf O Tm O O O Tm O O O Tm Be O Be O Be O Tm Be", "tags": "000100110111100000111011001101010000010101100100101111111100111110000000112212212121222121111221222222112111122221221122112121122211211112121112111111111111111111", "positions_angstrom": [[3.497, 2.172, 6.13], [4.709, 10.22, 8.457], [0.591, 2.062, 8.492], [7.32, 2.487, 9.036], [2.102, 1.363, 6.14], [1.678, 7.81, 5.032], [0.529, 2.704, 10.024], [3.684, 3.73, 11.304], [9.574, 1.588, 8.148], [8.731, 0.582, 10.367], [7.226, 4.01, 9.488], [10.32, 4.208, 10.38], [6.256, 4.25, 10.754], [1.025, 2.388, 5.474], [9.637, 4.157, 6.223], [4.038, 8.484, 5.684], [7.383, 0.137, 8.099], [5.687, 0.768, 6.29], [4.009, 8.705, 10.697], [4.877, 4.847, 11.31], [0.243, 5.637, 9.652], [10.448, 8.305, 8.765], [4.569, 1.036, 9.422], [8.73, 4.251, 10.025], [1.365, 6.654, 7.412], [8.922, 6.267, 7.843], [8.766, 7.159, 10.426], [2.224, 7.516, 9.657], [2.509, 8.99, 5.79], [-0.255, 6.856, 12.74], [2.26, 10.498, 5.265], [3.179, 1.3, 10.132], [4.19, 7.248, 8.06], [8.236, 1.189, 8.967], [9.948, 6.637, 5.497], [6.011, 10.142, 7.431], [7.526, 5.428, 5.803], [3.833, 7.416, 9.682], [5.747, 3.474, 6.204], [2.136, 0.96, 16.754], [4.978, 2.168, 6.744], [7.842, 7.21, 13.04], [0.18, 4.364, 11.916], [4.911, 2.234, 8.387], [9.001, 5.64, 6.351], [3.668, 5.135, 15.287], [5.216, 6.1, 6.165], [1.629, 1.094, 7.688], [1.223, 0.83, 12.757], [0.963, 3.523, 7.852], [3.355, 9.342, 12.045], [9.722, 6.825, 9.142], [2.809, 0.993, 15.231], [6.047, 10.434, 11.8], [9.024, 7.591, 11.958], [4.45, 6.146, 10.447], [5.005, 5.142, 12.921], [2.068, 2.17, 12.429], [6.573, 4.87, 8.257], [2.074, 9.091, 7.342], [7.379, 0.582, 12.592], [5.767, 0.883, 10.527], [10.121, 0.998, 12.581], [3.423, 2.412, 14.956], [8.846, 0.217, 11.923], [6.244, 4.941, 6.65], [4.938, 7.596, 6.692], [1.471, 7.997, 8.338], [6.199, 8.6, 6.964], [1.042, 6.544, 5.813], [1.518, 5.007, 5.53], [0.704, 3.779, 6.249], [9.258, 7.223, 18.826], [7.5, 5.661, 19.003], [5.74, 6.483, 20.834], [9.24, 3.96, 20.644], [5.707, 1.581, 18.566], [7.49, 5.367, 21.126], [7.485, 9.247, 22.579], [6.002, 8.168, 16.951], [5.74, 3.958, 20.642], [7.17, 2.835, 17.95], [2.239, 6.482, 20.835], [7.521, 0.494, 19.037], [3.989, 5.368, 21.126], [0.488, 0.12, 21.111], [7.492, 6.808, 22.646], [8.789, 8.62, 16.156], [9.238, 1.239, 20.826], [5.721, 8.186, 14.022], [7.547, 8.238, 18.822], [0.687, 8.075, 15.155], [1.911, 3.62, 17.646], [3.987, 9.248, 22.583], [3.989, 6.807, 22.649], [0.491, 1.184, 18.994], [5.736, 9.211, 20.63], [3.987, 3.994, 22.595], [9.239, 6.485, 20.824], [3.987, 1.552, 22.64], [9.24, 9.214, 20.628], [5.74, 7.957, 22.216], [2.191, 6.852, 14.797], [3.921, 0.497, 18.994], [2.239, 9.208, 20.629], [7.699, 4.668, 17.158], [9.105, 1.815, 18.458], [5.69, 5.455, 17.092], [3.843, 10.228, 15.189], [0.488, 5.368, 21.124], [9.24, 7.955, 22.211], [0.49, 3.994, 22.596], [0.488, 1.551, 22.642], [2.276, 9.014, 17.352], [2.239, 7.957, 22.216], [2.238, 1.234, 20.824], [9.228, 6.145, 17.14], [2.111, 7.574, 18.696], [9.239, 2.701, 22.224], [5.739, 2.7, 22.222], [2.203, 6.25, 17.141], [0.481, 4.962, 17.156], [7.488, 3.994, 22.598], [0.504, 5.435, 15.276], [2.237, 3.958, 20.64], [4.111, 8.107, 18.739], [4.26, 2.857, 18.032], [3.987, 0.118, 21.11], [0.484, 6.806, 22.646], [5.738, 1.235, 20.828], [4.236, 9.264, 16.97], [2.367, 1.828, 18.502], [7.488, 1.552, 22.644], [3.71, 4.669, 17.256], [0.199, 8.468, 18.418], [5.802, 0.258, 17.086], [9.124, 0.532, 17.026], [0.488, 9.246, 22.582], [7.521, 9.581, 17.294], [7.489, 0.121, 21.11], [3.9, 7.735, 15.612], [0.49, 5.927, 19.07], [5.76, 6.932, 18.578], [2.239, 2.7, 22.22], [7.592, 5.351, 15.309], [3.134, 3.908, 13.45], [3.15, 8.301, 13.299], [4.038, 5.626, 19.031], [9.528, 3.535, 17.443], [0.374, 9.673, 16.458], [9.288, 9.177, 12.114], [6.539, 8.935, 11.547], [4.563, 10.371, 12.558], [9.287, 6.864, 14.861], [6.619, 8.139, 12.819], [1.905, 10.095, 11.94], [4.288, 8.723, 14.327], [1.447, 0.557, 14.393], [2.846, 2.416, 11.074], [2.06, 5.728, 13.168], [5.617, 6.189, 14.766], [0.672, 5.644, 12.509]]}, "notes_on_the_results": {"known_limit": "Where our DFT code holds a lanthanide's 4f shell in the core, it uses pslibrary's PAW files with an added f projector. That projector was set by agreement with VASP, so a repeat in VASP isn't wholly independent. "}, "run_times": ["melt and quench of 2 cells with the learned potential PET-MAD, 64 runs (162 atoms): 2,083 to 5,245 s each on 4 vCPUs (AMD EPYC, Intel Xeon).", "r²SCAN relaxation in our DFT code, 128 runs (162 atoms): 116 to 1,040 s each on 16 vCPUs (AMD EPYC, Intel Xeon).", "HSE06 single point in our DFT code, 4 runs (162 atoms): 441 to 1,067 s each on 16 vCPUs (AMD EPYC, Intel Xeon)."]}